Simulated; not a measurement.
{"formula": "MnNb3Te6", "space_group": "P6_322", "property": "relaxed structure and formation energy", "method": {"name": "r²SCAN+rVV10", "program": "dft"}, "notes": ["A learned potential took the relaxation's first steps, and DFT finished it. No distortion of lower symmetry was looked for, except any that an order of spins or orbitals brings, so the crystal may be unstable against one.", "The values with spin–orbit coupling rest on a further run, with no atom moved and the spins started along c. All the others leave it out.", "The hull is built from a list of measured and predicted phases of these elements, in the same method. Most of those were relaxed by a learned potential and then loosely by DFT, which in a few left the potential's cell as it was.", "In our tests the cohesive energies of 22 transition metals missed by 0.4 eV per atom on average, and a compound carries its elements' errors in proportion.", "The states at the Fermi level are averaged over about 0.1 eV.", "A label such as Nb1 counts that element's sites, in the structure's order.", "The formation energy is relative to antiferromagnetic δ-Mn (lower in r²SCAN+rVV10 than its usual form), bcc Nb and trigonal Te.", "Our list of phases has no other structure of this formula, so none was compared.", "r²SCAN+rVV10 can give a metal moments that are too large, or that the real one lacks, and can choose the wrong order."], "values": {"formation_energy_eV_per_atom": -0.558, "energy_above_hull_meV_per_atom": 10, "cohesive_energy_eV_per_atom": 4.44, "band_gap_eV": 0.0, "states_at_fermi_level_per_eV_per_atom": 0.45, "unenhanced_sommerfeld_coefficient_mJ_per_K2_per_mol_of_atoms": 1.05, "density_g_per_cm3": 7.2, "volume_Å3_per_atom": 25.34, "magnetic_order": "antiferromagnetic", "kind_of_order_is_decided_in_this_method": true, "net_moment_μB_per_formula_unit": 0.0, "formation_energy_with_spin_orbit_eV_per_atom": -0.551, "band_gap_with_spin_orbit_eV": 0.0, "states_at_fermi_level_with_spin_orbit_per_eV_per_atom": 0.44, "dimensions_of_bonding": 3, "is_polar": false, "nearest_neighbours_Å": {"Mn–Te": 2.79, "Nb–Te": 2.79}, "neighbours": {"Mn": "6 Te at 2.79 Å [MnTe₆ octahedron]", "Nb1": "6 Te at 2.79 Å [NbTe₆ trigonal prism]", "Nb2": "6 Te (3 at 2.80 and 3 at 2.83 Å) [NbTe₆ trigonal prism]", "Te": "3 Nb (1 at 2.79, 1 at 2.80 and 1 at 2.83 Å) and 1 Mn at 2.79 Å"}, "shortest_distances_of_other_pairs_Å": {"Mn–Nb": 3.42, "Nb–Nb": 3.75}, "lowest_mixture_of_other_formulas": [{"formula": "MnNb4Te8", "space_group": "P6_3/mmc", "share_of_atoms": 0.78, "formation_energy_eV_per_atom": -0.569, "structure_is_by_analogy": true}, {"formula": "Nb3Te4", "space_group": "P6_3/m", "share_of_atoms": 0.14, "formation_energy_eV_per_atom": -0.561, "structure_is_from": "the Materials Project"}, {"formula": "MnTe", "space_group": "P4/nmm", "share_of_atoms": 0.08, "formation_energy_eV_per_atom": -0.568, "structure_is_from": "our own calculations"}], "energy_above_that_mixture_meV_per_atom": 10}, "structure": {"cell": {"a": 6.503, "c": 13.838}, "sites": [["Mn", "2c", "1/3", "2/3", 0.25], ["Nb", "2a", 0, 0, 0], ["Nb", "4f", "1/3", "2/3", 0.003], ["Te", "12i", 0.0107, 0.335, 0.6286]], "relaxed_in": "r²SCAN+rVV10", "before_relaxation": {"source": "a guess, made by putting other elements into another crystal's structure, and relaxing or resizing it with learned potentials", "space_group": "P6_322", "cell": {"a": 6.553, "c": 13.811}, "sites": [["Mn", "2c", "1/3", "2/3", 0.25], ["Nb", "2a", 0, 0, 0], ["Nb", "4f", "1/3", "2/3", 0.0031], ["Te", "12i", 0.0108, 0.3346, 0.6285]]}}, "notes_on_the_results": {"notes": ["Through its 6 Te, Mn shares faces with 2 Nb, and corners with 12 Nb. Through its 6 Te, Nb1 shares edges with 6 Nb, and corners with 6 Mn. Through its 6 Te, Nb2 shares a face with 1 Mn, edges with 6 Nb, and corners with 3 Mn.", "The MnTe in the mixture lies 12 meV per atom below its usual form, which is in space group P6_3/mmc (COD 1537607).", "The relaxed crystal is itself among the listed phases, one built by analogy with a form of MnNb₃S₆."], "on_the_method": {"known_error": "On compounds with a large volume per atom in our tests, it missed measured formation enthalpies by 0.06 eV per atom and volumes by 1.7% on average. Its competing phases and elements may have used any of our builds. Put on one zero, their energies agreed within 0.13 meV per atom in nine of ten, but about one magnetic run in fifty ended in another state."}}, "run_times": {"relaxation_and_ground_state": ["The learned potential PET-OMat, first guess at the structure, which DFT may not use (20 atoms): 9 s on 4 vCPUs (AMD EPYC).", "r²SCAN+rVV10 single point (20 atoms, 32 k-points, spin-polarised): 21 s on 4 vCPUs (AMD EPYC).", "r²SCAN+rVV10 single point, 12 runs (spin-polarised): from 11 s (20 atoms, 75 k-points, light settings) to 89 s (40 atoms, 128 k-points) on 16 vCPUs (AMD EPYC), summing to 7.8 min.", "r²SCAN+rVV10 relaxation, 3 runs (20 atoms, spin-polarised): from 37 s (108 k-points, 6 steps) to 94 s (108 k-points, 7 steps) on 16 vCPUs (AMD EPYC), summing to 3.1 min.", "r²SCAN+rVV10 single point with band energies (40 atoms, 128 k-points, bands at 69 k-points, spin-polarised): 3.9 min on 16 vCPUs (AMD EPYC).", "r²SCAN+rVV10 single point with density of states (40 atoms, 45 k-points, 360-point k-mesh for the density of states, spin-polarised): 3.6 min on 16 vCPUs (AMD EPYC).", "r²SCAN+rVV10+SOC single point with density of states (40 atoms, 45 k-points, 360-point k-mesh for the density of states): 9.4 min on 16 vCPUs (AMD EPYC).", "Together these used 7.4 vCPU-hours."]}}